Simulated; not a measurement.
{"fragment": "CHCHCHCHCHCC", "formula": "C7H5", "face": "Mo(110)", "about": "Part of a network of reactions for the thermal atomic layer deposition of Mo on itself. The slab was cut from the crystal at rev-vdW-DF2's lattice (a = 3.149 Å), and is 6.7 Å thick, with its lowest 50% of atoms held. In rev-vdW-DF2's tests of this slab with Cl, CO and an adatom, a finer k-mesh than the energies' moved an energy of adsorption by up to 0.03 eV (1.5%), a wider cell (where the site was the same) by 0.02 eV (0.8%), and more held layers by 0.02 eV (0.9%), where the percentages are of those energies' mean size. ", "method": "Plane-wave PAW DFT. rev-vdW-DF2 made the structures and vibrations, from starts that learned potentials proposed, and r²SCAN+rVV10, optB88-vdW and RPBE are single points on those structures. optB88-vdW is close kin to rev-vdW-DF2, so their agreement shows little, and RPBE has no dispersion, so it binds large fragments too weakly. A star marks what is adsorbed. Each fragment is alone in its cell on a clean face, where a film that grows is crowded and rough. Energies are electronic, with no zero-point energy unless they say so. The slab is Mo64, with its lowest 32 atoms held, in a cell of 1.12 nm² by 22.5 Å, with a dipole correction. Its k-mesh is 2×2 shifted for structures and 3×3 for energies, which are extrapolated from a Gaussian smearing of 0.2 eV. Each energy had a search for lower electronic states. rev-vdW-DF2's also tested for a magnet, and the other methods have spin only where it found one. Free molecules and solids were relaxed in rev-vdW-DF2 too, in cells and meshes of their own, and each method has one cutoff for them and the slab. Atoms count as bonded within 1.22 times the sum of their covalent radii plus 0.1 Å, and hollows of different stacking aren't told apart. Wavenumbers are with the slab held still, so by the reduced mass the stretch of a bond to one of its atoms is too low, by up to about half where that atom is much the lighter.", "search": "The learned potential PET-MAD relaxed 112 starts, which were made by docking it at random sites. It then tried 96 changes to the lowest. Another learned potential relaxed 144 more starts. DFT relaxed 5 of the proposed structures.", "known_errors": ["Against 9 binding energies of H, O and small molecules on Ru, Rh and Ir, derived from measurements, the mean absolute error was 0.33 eV (29% of the mean size) in rev-vdW-DF2, 0.49 (43%) in r²SCAN+rVV10, 0.33 (29%) in optB88-vdW and 0.29 (25%) in RPBE. In rev-vdW-DF2, all of them were too strong. RPBE's error is mostly that of NH₃ and two alkanes, which it binds too weakly or not at all. In rev-vdW-DF2, 7 differences between them of over 0.2 eV (0.61 on average) were 25% off, and 100% had the right sign. So rev-vdW-DF2 missed our pass mark (0.2 eV and 25%, with differences under 50% off and 85% right in sign). Trends between faces are barely tested. No measured case had a halogen, a precursor or a large ligand, or was on Mo or a compound.", "A random 75 early fragments were searched again, about three times as hard and from another seed. In rev-vdW-DF2 that found a state over 0.1 eV lower (3% of a mean formation energy) in 6 of them, by at most 0.8 eV. The larger ones among them had had about 50 to 65 starts on PET-MAD, where later ones have 112."], "first_starts_that_became_something_else_on_PET-MAD": {"cyclo[C(C)CHCHCHCHCH]*": 4, "cyclo[CCCHCHCHCHCH]*": 3, "CHCCHCHCHCC* + H*": 2, "cyclo[CCCHCHCCHCH]* + H*": 1, "others": 2}, "formation_energy_eV": {"reaction": "7 CH4(g) → CHCHCHCHCHCC* + 11.5 H2(g)", "rev-vdW-DF2": 4.95, "r²SCAN+rVV10": 5.63, "optB88-vdW": 5.15, "RPBE": 7.46, "range": "2.51 eV, 43% of their mean size (0.68 eV without RPBE)", "signs": "agree"}, "in_rev-vdW-DF2": {"bonded": "C to 3 Mo (×3); C to 1 Mo (×2); C to 2 Mo (×2)", "bonds_to_the_slab_Å": {"C1–Mo(s)": [2.06, 2.21, 2.21], "C2–Mo(s)": [2.2, 2.26, 2.55], "C3–Mo(s)": [2.27], "C5–Mo(s)": [2.42, 2.63], "C7–Mo(s)": [2.21], "C9–Mo(s)": [2.39, 2.46], "C11–Mo(s)": [2.23, 2.23, 2.24]}, "own_bonds_Å": {"C1–C2": 1.38, "C2–C3": 1.42, "C3–C5": 1.45, "C5–C7": 1.47, "C7–C9": 1.46, "C9–C11": 1.48}, "bader_charge_e": -2.46, "bader_charges_e": {"C1": -0.73, "C2": -0.51, "C3": -0.1, "C5": -0.21, "C7": -0.19, "C9": -0.23, "C11": -0.71}, "work_function_eV": {"clean": 4.84, "with_it": 4.35}, "d_band_centre_of_the_bonded_atoms_when_clean_eV": -0.21, "largest_move_of_a_slab_atom_Å": 0.17, "wavenumbers_cm-1": "161 203 232 273 301 313 350 381 401 415 431 464 519 573 631 650 682 731 793 843 878 912 996 1038 1096 1148 1247 1269 1279 1340 1479 2786 2937 2947 2994 3038", "poses_and_their_eV_above_it_on_the_structures_mesh": [["C to 3 Mo (×3); C to 1 Mo (×2); C to 2 Mo (×2)", 0.0], ["C to 3 Mo (×3); C to 1 Mo (×3); C to 2 Mo; H to 1 Mo", 0.06], ["C to 3 Mo (×3); C to 2 Mo; C to 1 Mo (×3); H to 1 Mo", 0.17], ["C to 3 Mo (×3); C to 1 Mo (×3); C to 2 Mo; H to 1 Mo", 0.31], ["C to 3 Mo (×3); C to 1 Mo; C to 2 Mo (×3)", 0.38]], "structure_Å": "C1 0.00 0.00 1.39; C2 1.24 -0.55 1.63; C3 2.17 -1.37 2.33; H4 1.82 -2.20 2.95; C5 3.60 -1.15 2.16; H6 4.22 -1.95 2.61; C7 4.18 0.20 2.21; H8 3.69 0.95 2.84; C9 5.63 0.35 2.03; H10 6.09 1.09 2.70; C11 6.44 -0.78 1.54; H12 7.18 -1.19 2.28; Mo(s) -0.39 -1.70 0.03; Mo(s) -1.31 0.94 0.12; Mo(s) 1.45 0.93 0.02; Mo(s) 2.44 -1.72 0.11; Mo(s) 5.09 -1.80 0.10; Mo(s) 4.19 0.99 0.14; Mo(s) 6.89 0.85 0.07; Mo(s) 7.83 -1.70 0.04"}, "run_times": ["a search for a fragment's poses with the learned potential PET-MAD (76 atoms): 517 s on 16 vCPUs (AMD EPYC).", "relaxations with a learned potential, and not DFT (76 atoms): 20 s on one shared H100.", "rev-vdW-DF2 relaxation of a slab, 6 runs (64 to 76 atoms): 29 to 133 s each on 16 vCPUs (AMD EPYC).", "rev-vdW-DF2 single point on a slab, with a search for lower electronic states, 4 runs (64 to 76 atoms): 19 to 489 s each on 16 vCPUs (AMD EPYC).", "r²SCAN+rVV10 single point on a slab, with a search for lower electronic states, 2 runs (64 to 76 atoms): 123 to 230 s each on 16 vCPUs (AMD EPYC).", "optB88-vdW single point on a slab, with a search for lower electronic states, 2 runs (64 to 76 atoms): 37 to 75 s each on 16 vCPUs (AMD EPYC).", "RPBE single point on a slab, with a search for lower electronic states, 2 runs (64 to 76 atoms): 32 to 70 s each on 16 vCPUs (AMD EPYC).", "rev-vdW-DF2 force constants of an adsorbate by finite differences in the DFT code, 2 runs (76 atoms): 849 to 1,004 s each on 16 vCPUs (AMD EPYC, Intel Xeon)."]}